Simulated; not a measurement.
{"formula": "Rb2MnS2", "space_group": "Ibam", "property": "dielectric response", "method": {"name": "r²SCAN+rVV10 finite displacements for the vibrations and the Born charges, by forces and Berry phases, and HSE06 perturbation theory for the electronic permittivity, at 0 K, in its magnetic order", "program": "dft", "known_error": "In our tests of this method on magnetic insulators in which HSE06 gave a value, most of them with a U, the electronic permittivity was typically 5% from the measured one (12 crystals, whose mean errors reached 10%), and the static one typically 7% (15, many measured at room temperature, whose mean errors reached 21%)."}, "notes": ["Perturbation theory here doesn't take r²SCAN with spin, so the electronic permittivity is HSE06's, on the same structure.", "The indices and the reflectance, at normal incidence, hold well below the gap and above the vibrations, and the polarisability is by Clausius and Mossotti's relation. A single permittivity is a mean over directions, and the single index and the reflectance follow from the mean electronic permittivity. The principal indices are listed lowest first, and the birefringence is their spread.", "Tensors have x along a and y in the plane of a and b, and a Born tensor is that of the atom at its site's listed position, with a row for each direction of the field.", "The listed frequencies are harmonic, at Γ and transverse, with each degenerate set given once. Stability away from Γ wasn't calculated.", "The remaining notes are on the crystal's structure and ground state.", "Without a U, the gap in r²SCAN+rVV10 of a compound with moments on an open d shell can be several times too narrow.", "r²SCAN+rVV10 can choose the wrong magnetic order, or give one to a crystal that really has none."], "structure": {"cell": {"a": 7.072, "b": 13.127, "c": 6.184}, "sites": [["Rb", "8j", 0.1561, 0.3516, 0], ["Mn", "4a", 0, 0, 0.25], ["S", "8j", 0.1856, 0.0997, 0]], "relaxed_in": "r²SCAN+rVV10", "starting_structure": "a measured one from the Crystallography Open Database"}, "values": {"static_permittivity": 6.79, "electronic_permittivity": 3.55, "ionic_permittivity": 3.23, "refractive_index": 1.89, "principal_refractive_indices": [1.829, 1.844, 1.979], "birefringence": 0.15, "reflectance_below_the_gap": 0.094, "electronic_polarisability_Å3_per_formula_unit": 15.8, "static_permittivity_tensor": [[7.02, 0, 0], [0, 5.94, 0], [0, 0, 7.4]], "electronic_permittivity_tensor": [[3.4, 0, 0], [0, 3.34, 0], [0, 0, 3.92]], "born_charges_e": [{"site": "Rb", "mean": 1.17, "tensor": [[1.2, 0.19, 0], [0.09, 1.2, 0], [0, 0, 1.11]]}, {"site": "Mn", "mean": 1.43, "tensor": [[1.11, 0, 0], [0, 1.03, 0], [0, 0, 2.15]]}, {"site": "S", "mean": -1.88, "tensor": [[-1.75, -0.51, 0], [-0.48, -1.71, 0], [0, 0, -2.18]]}], "infrared_active_frequencies_cm-1": [63, 75, 100, 109, 123, 142, 162, 255, 284, 286], "permittivity_that_each_adds": [0.05, 0.11, 0.52, 0.91, 0.41, 0.11, 0.01, 0.64, 0.24, 0.24], "other_optical_frequencies_cm-1": [68, 71, 75, 77, 85, 89, 91, 105, 122, 130, 151, 171, 246, 247, 252, 294, 306], "highest_polar_longitudinal_frequency_cm-1": 319}, "ground_state": {"method": "r²SCAN+rVV10", "program": "dft", "energy_above_hull_meV_per_atom": 0, "magnetic_order": "antiferromagnetic"}, "notes_on_the_results": {"notes": ["Of the 3.23 that the ions add to the mean permittivity, 0.91 comes from the vibration at 109 cm⁻¹ (kinetic energy 44% Rb, 41% S and 14% Mn), 0.64 from that at 255 cm⁻¹ (53% S and 47% Mn) and 0.52 from that at 100 cm⁻¹ (41% Rb, 34% Mn and 25% S). The lowest vibration that adds 0.1 or more is at 75 cm⁻¹ (90% Rb), and adds 0.11. The polar vibrations' mean frequency, weighted by what each adds and taken over inverse squares, is 128 cm⁻¹. That leaves out those under 75 cm⁻¹, which together add only 0.05.", "The lowest optical vibration's kinetic energy is 90% Rb, and the highest one's 71% S and 29% Mn.", "The structure's symmetry forbids piezoelectricity.", "For comparison, the crystal was relaxed again and calculated wholly in PBEsol, with a U of 3.9 eV on Mn, without dispersion forces. Its volume there is 1.4% larger. Its gap on the k-mesh is then 2.53 eV. That gives a mean electronic permittivity of 3.86 and a static one of 8.01, with the lowest vibration at 58 cm⁻¹. That relaxation, and any run in PBEsol with phonons or Berry phases, count in this record's times, but not in its values."]}, "run_times": {"this_property": ["r²SCAN+rVV10 finite-difference Γ-point phonons with their ground state (10 atoms, 48 k-points, spin-polarised): 2.0 min on 16 vCPUs (AMD EPYC).", "r²SCAN+rVV10 single point with Berry-phase polarisation, 11 runs (10 atoms, 5×5×5 k-mesh, spin-polarised): 10 to 22 s each on 16 vCPUs (AMD EPYC), summing to 3.1 min.", "HSE06 single point (10 atoms, 16 k-points, spin-polarised): 23 s on 16 vCPUs (AMD EPYC).", "HSE06 DFPT permittivity and Born charges with their ground state (10 atoms, 16 k-points, further k-points of its own for the field's response, spin-polarised): 1.8 min on 32 vCPUs (AMD EPYC).", "PBEsol+U single point, 2 runs (10 atoms, spin-polarised): 10 s (32 k-points) and 20 s (128 k-points) on 4 vCPUs (AMD EPYC).", "PBEsol+U relaxation (10 atoms, 32 k-points, spin-polarised, 5 steps): 19 s on 4 vCPUs (AMD EPYC).", "PBEsol+U single point with band energies (10 atoms, 128 k-points, bands at 61 k-points, spin-polarised): 16 s on 16 vCPUs (AMD EPYC).", "PBEsol+U single point with band energies (10 atoms, 128 k-points, bands at 11 k-points, spin-polarised): 23 s on 4 vCPUs (AMD EPYC).", "PBEsol+U DFPT Γ-point phonons, permittivity and Born charges with their ground state (10 atoms, 48 k-points, further k-points of its own for the field's response, spin-polarised): 53 s on 16 vCPUs (AMD EPYC).", "Together these used 2.8 vCPU-hours."]}}